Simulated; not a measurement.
{"title": "XeF₂ breaking its Xe–F bond, on bare Ru(10-10)", "sort": "an etchant's dissociation", "process": "chemical etching, by neutral molecules or atoms in a vacuum, with no ions, light or solvent", "equation": "the surface + XeF₂(g) → F (on 1 Ru) + XeF (on 2 Ru)", "notation": "A star marks an atom that is bound to the rest of the solid, a dot a dangling bond, and (g) one molecule or atom in the gas.", "surface": "bare Ru(10-10). The search for paths began from the prepared form, but the energies count from one that was found later, and that r²SCAN+rVV10 puts 0.06 eV lower (with the same bonds).", "molecules": ["XeF₂, xenon difluoride"], "series": [{"series": "A molecule breaks one of its bonds on a bare surface (the surface: bare Ru(10-10))", "what_changes": "the etchant", "here": "XeF₂"}, {"series": "A molecule breaks one of its bonds on a bare surface (the etchant: XeF₂)", "what_changes": "the surface and its site", "here": "bare Ru(10-10)"}], "method": {"slab": "The slab was cut from the bulk crystal, with 8 atomic layers. The lowest 4 are held at the bulk's places. For this record DFT relaxed all but the 32 held atoms of the slab's 64 (Ru₆₄), in a periodic cell of 10.79 by 10.07 Å at 122° (0.92 nm²) that is 27.5 Å high.", "dft": "Plane-wave PAW DFT, with a cutoff of 570 eV (around which the plane waves fade out), a 3×3 mesh of k-points centred on Γ, Gaussian smearing of 0.2 eV and a dipole correction. Each gas is one molecule in a box, at the same cutoff. Structures were converged on r²SCAN+rVV10's own forces, to 0.03 eV/Å unless a doubt says otherwise, by our optimiser, in which a learned potential only chooses the next point. Each energy is then a single point with a search for lower electronic states, magnetic ones included. The values in rev-vdW-DF2 and RPBE are such single points on r²SCAN+rVV10's structures, and not those methods' own minima or saddles. RPBE has no dispersion term, so can put a state that dispersion binds, as it does a large adsorbed molecule, far too high.", "search": "Paths were searched with the potential PET-MAD (PET-MAD-S 1.6, learned from r²SCAN without spin), with D3(BJ) added. From 2 choices of reacting atoms it relaxed 80 poses with the bonds half made, tried to climb from 16 of them to saddles, and drove the bonds from 10 other starts, and found 10 paths, repeats included. One of the lowest paths was then tried in DFT. A lower path, or another reaction altogether, may exist. Any barrier between the gas and the path's start wasn't searched for in DFT. Beside those counts, a second search from 40 new starts, with another learned potential, offered DFT no further path. DFT also relaxed another form of the surface before the step, which another step's search on this surface had reached. The lowest product was sought from poses of the whole gas, and then by 398 relaxations in another learned potential, with the fragments set down at random sites or as in like cases' products. DFT relaxed 5 of the forms that those searches gave. The times that are listed leave out those searches' runs on the potentials.", "zero_point_terms": "They are harmonic, from the vibrations of 4 atoms at and around the reacting bonds, with all the others held.", "warnings": "The optimiser's points go through the program's interface for dynamics, which can warn of a trajectory's energy whenever the search jumps to an unrelated structure. A real change of electronic state at a given structure shows against its single point, and is then listed as a doubt."}, "known_errors": ["This sort of step hasn't been checked against measurements. Where 17 saddles from the same search were set against experiments, mostly for small molecules on silicon and metals, r²SCAN+rVV10's energy from the gas was off by 0.38 eV on average (70% of their mean size), and too low in 16. In a related check of 14 measured bonds of H, O, Cl and I atoms to metals, r²SCAN+rVV10 overbound by a mean 12% (28% in the four with a halogen), where RPBE erred by 5%.", "In a random 44 steps with a whole barrier, a harder search from another seed moved that by a mean 0.04 eV (3%), and lowered no highest saddle by over 0.05 eV, but in two it found only a barrier 0.3 or 0.5 eV (5 or 48%) higher. Of eight with a partial or stray path, it lowered one by 1.05 eV (75% of those barriers' mean). Of 11 with no barrier, it gave a saddle in one. ", "Energies are electronic ones, extrapolated to no smearing, with no zero-point, thermal or entropy terms and no spin–orbit coupling. They hold for this slab and coverage, and the slab's size wasn't varied for this case."], "doubts": ["Some of these results are doubtful; see the notes after them."], "reacting_bonds": {"mechanism_searched": "One Xe–F bond parts. The halves were drawn towards open atoms of the surface, but are free to end anywhere, or to part further.", "site_and_mechanism": "with only F drawn to Ru", "bonds_to_break": ["F66–Xe65"], "pairs_that_the_search_drew_together": ["Ru49–F66"]}, "outcome": "No barrier was found along this path. DFT followed it downhill to the reacted state. It starts 1.15 eV below the reactants apart, with the gas's nearest atom 2.1 Å from one of the surface's. The lowest product found with no other bond of the gas parted is F (on 2 Ru) + XeF (on 2 Ru). At another site the product's fragments didn't hold, but parted further as DFT relaxed them, for a reaction energy of -6.16 eV in r²SCAN+rVV10.", "values": [{"quantity": "barrier from the path's start to its end", "definition": "No saddle was found, in r²SCAN+rVV10. The other methods didn't test that.", "eV": {"r²SCAN+rVV10": 0.0}}, {"quantity": "reaction energy", "definition": "The energy of the path's end less that of the reactants apart. It's negative where the step releases energy. The product is the minimum in which this path ends, and may not be the lowest.", "eV": {"r²SCAN+rVV10": -3.04, "rev-vdW-DF2": -2.82, "RPBE": -2.25}, "agreement": "The slab's 2 methods with dispersion agree on the sign, and span 0.22 eV, or 7% of r²SCAN+rVV10's value. RPBE, without dispersion, has the same sign as r²SCAN+rVV10.", "zero_point_term_to_add_eV": {"r²SCAN+rVV10": -0.01}}, {"quantity": "reaction energy to the lowest product found", "definition": "The energy of the same bond's splitting, to the lowest product of a separate search over sites and conformers, which a learned potential proposed and DFT relaxed. No path to that product was calculated. This case's series take this value. In it Xe65 is bonded to F67, Ru63 and Ru57; F66 is bonded to Ru62 and Ru64.", "eV": {"r²SCAN+rVV10": -3.2, "rev-vdW-DF2": -2.91, "RPBE": -2.24}, "agreement": "The slab's 2 methods with dispersion agree on the sign, and span 0.29 eV, or 9% of r²SCAN+rVV10's value. RPBE, without dispersion, has the same sign as r²SCAN+rVV10."}], "notes": ["In rev-vdW-DF2 the atoms' moments differ much from r²SCAN+rVV10's in the surface before the step and the path's end.", "In RPBE the atoms' moments differ much from r²SCAN+rVV10's in the surface before the step and the path's end."], "states": {"about": "All of these are r²SCAN+rVV10's, unless a key names another method. An atom's number is its place in the cell, and a bonded neighbour is any atom within about 1.3 times the sum of the covalent radii, which at a saddle can be a mere contact. Energies count from the surface before the step, with any arriving gas far away. Atoms' moments are Hirshfeld's. Where a molecule has no bound empty level, its LUMO is a state of its box. A d band's centre is taken from 10 eV below the Fermi level to 5 eV above. The dipole is the whole cell's, and is positive where its positive end is on top.", "in_order": [{"state": "the surface before the step", "is": "a minimum", "bonded_neighbours_Å": {"Ru49": "10 Ru at 2.61 to 2.70"}, "bader_charges_e": {"Ru49": -0.03}, "moments_muB": {"cell": 0.0, "Ru49": 0.0}, "work_function_eV": 4.86, "d_band_centres_from_the_fermi_level_eV": {"Ru49": -1.85}, "cell's_moment_by_method_muB": {"r²SCAN+rVV10": 0.0, "rev-vdW-DF2": 0.0, "RPBE": 0.0}, "dipole_e_Å": 0.01}, {"state": "the arriving gas", "is": "a molecule of XeF₂", "lengths_Å": {"F66–Xe65": 1.99}, "bonded_neighbours_Å": {"Xe65": "F66 1.99, F67 1.99", "F66": "Xe65 1.99"}, "bader_charges_e": {"Xe65": 1.21, "F66": -0.6}, "homo_lumo_gap_eV": {"r²SCAN+rVV10": 4.71}}, {"state": "the path's start", "is": "no minimum, but the point from which DFT's free relaxation began, as the potential's search placed it", "energy_eV": -1.15, "lengths_Å": {"F66–Xe65": 2.89, "Ru49–F66": 4.09}, "other_bonds_since_the_reactants": "Ru64–F66 formed"}, {"state": "the path's end", "is": "a minimum", "energy_eV": -3.04, "lengths_Å": {"F66–Xe65": 4.26, "Ru49–F66": 3.74}, "bonded_neighbours_Å": {"Ru49": "10 Ru at 2.61 to 2.70", "Xe65": "F67 2.21, Ru62 2.81, Ru60 2.86", "F66": "Ru64 1.89"}, "bader_charges_e": {"Ru49": -0.01, "Xe65": 0.41, "F66": -0.59, "sum over the atoms from the gas": -0.82}, "moments_muB": {"cell": 0.76, "Ru49": 0.02, "Xe65": 0.0, "F66": -0.05}, "work_function_eV": 6.88, "dipole_e_Å": -1.01, "other_bonds_since_the_reactants": "Ru60–Xe65, Ru62–Xe65 and Ru64–F66 formed"}]}, "structures": {"about": "Positions in Å of the reacting groups and the atoms that hold them, with the vacuum along +z. The minima and saddles are r²SCAN+rVV10's. The slab is periodic in its plane, so two bonded atoms may be printed a cell apart.", "the path's start": "Ru49 4.06 5.27 13.05; Ru60 -0.01 3.19 13.71; Ru62 2.67 3.18 13.75; Ru64 5.38 3.20 14.07; Xe65 4.24 4.47 18.36; F66 5.65 3.18 16.18; F67 3.24 5.53 20.14", "the path's end": "Ru49 4.05 5.28 13.00; Ru60 0.02 3.19 13.71; Ru62 2.66 3.19 13.72; Ru64 5.41 3.19 13.81; Xe65 1.38 3.17 16.22; F66 5.60 3.19 15.68; F67 0.83 3.20 18.36"}, "notes_on_the_results": {"doubts": ["In r²SCAN+rVV10 this slab is slightly lower with weak magnetic moments, which are probably an artefact of the functional.", "The program warned of the electronic state or energy of the lowest product (changed spin, unconfirmed state)."]}, "run_times": ["search for the step's paths with the learned potential PET-MAD and D3(BJ) (67 atoms): 720 s on 16 vCPUs (AMD EPYC).", "starts for a second search with the learned potential PET-MAD and D3(BJ) (67 atoms): 242 s on 8 vCPUs (AMD EPYC).", "searches for saddles and their ends with a learned potential, and not DFT (67 atoms): 27 s on one shared H100.", "r²SCAN+rVV10 relaxation, with the learned potential PET-MAD choosing the steps, 9 runs (64 to 67 atoms): 218 to 6,084 s each on 16 vCPUs (AMD EPYC 9755, Intel Xeon, Intel Xeon 6975P-C, Intel Xeon Platinum 8488C).", "r²SCAN+rVV10 single point, with a search for lower electronic states, 12 runs (64 to 67 atoms): 2,598 to 5,488 s each on 16 vCPUs (AMD EPYC, AMD EPYC 9755, Intel Xeon, Intel Xeon 6975P-C).", "r²SCAN+rVV10 relaxation of a molecule in the DFT code, with the learned potential PET-MAD choosing the steps (3 atoms): 23 s on 8 vCPUs (AMD EPYC).", "r²SCAN+rVV10 single point of a molecule in the DFT code, with a search for lower electronic states (3 atoms): 21 s on 8 vCPUs (AMD EPYC).", "r²SCAN+rVV10 search for saddles and their ends in the DFT code, with the learned potential PET-MAD choosing the steps, 2 runs (67 atoms): 6,982 to 13,208 s each on 16 vCPUs (Intel Xeon).", "r²SCAN+rVV10 single point, with a search for lower electronic states (67 atoms): 2,223 s on 32 vCPUs (AMD EPYC).", "rev-vdW-DF2 single point, with a search for lower electronic states, 3 runs (64 to 67 atoms): 532 to 1,480 s each on 16 vCPUs (AMD EPYC 9755, Intel Xeon, Intel Xeon 6975P-C).", "RPBE single point, with a search for lower electronic states, 3 runs (64 to 67 atoms): 358 to 669 s each on 16 vCPUs (AMD EPYC, AMD EPYC 9755, Intel Xeon 6975P-C).", "rev-vdW-DF2 single point of a molecule in the DFT code, with a search for lower electronic states (3 atoms): 26 s on 8 vCPUs (Intel Xeon).", "RPBE single point of a molecule in the DFT code, with a search for lower electronic states (3 atoms): 15 s on 8 vCPUs (Intel Xeon).", "r²SCAN+rVV10 force constants by finite differences in the DFT code, 2 runs (64 to 67 atoms): 1,803 to 1,916 s each on 16 vCPUs (AMD EPYC, AMD EPYC 9755).", "r²SCAN+rVV10 force constants by finite differences in the DFT code (3 atoms): 111 s on 8 vCPUs (Intel Xeon)."]}